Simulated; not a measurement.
{"what": "The passage of one Sr atom through monolayer GaS with no defect.", "series": ["Metals through monolayer GaS with no defect (the metal changes)", "Sr through openings in monolayer GaS (the opening changes)", "Sr through sheets with no defect (the sheet changes)"], "method": "Plane-wave PAW DFT in our DFT code, with a smooth cutoff about 360 eV, Gaussian smearing of 0.01 eV, a dipole correction and a search for lower electronic states at each minimum and top. Structures, and every value that names no other method, are from r²SCAN+rVV10 on Γ alone, at its own lattice constant. The values of HSE06+rVV10, rev-vdW-DF2, RPBE are single points at those structures, and not their own minima or saddles. HSE06's rVV10 has our DFT code's own fitted damping. RPBE has no dispersion. Each value under energies includes the change that r²SCAN+rVV10 gave on a Γ-centred 3×3 k-mesh. The periodic cell is neutral, with one guest, and the sheet free-standing, with no substrate, metal film or field. Energies are static, with no zero-point or thermal terms, and with collinear spin and no spin–orbit coupling.", "search": "The learned potential PET-MAD-S 1.6 proposed the structures: it dropped the atom on up to ten spots of each face (or of one, where they're alike) and put it at 16 random places in the sheet, all within 2.7 Å of the cell's middle, and relaxed 3 ways through, of which 1 had its minima relaxed in DFT. The minima and tops given here were then relaxed in r²SCAN+rVV10, with every atom free and the cell fixed, the tops by a climbing elastic band. The atom was also dropped on any of the usual sites that those lacked in r²SCAN+rVV10 itself. The path is the lowest over all those hops, which may be joined through copies by symmetry. Hops that looked far lower than the highest weren't climbed. No path was tried on which the atom stays behind in place of one of the sheet's, so a lower route may exist. The landings and the path were chosen on the coarser k-mesh. In choosing the deepest minimum, one more within 0.15 eV of the lowest was also compared on the finer one.", "lab_check": "The barriers are unchecked, as we found no measured one for a metal's passage through a known opening. Against related measurements, mostly on supported sheets or bulk crystals, r²SCAN+rVV10 missed two of our marks. Taking a top under the free atom's energy plus 0.3 eV as passable, it gave 4 of 5 reported outcomes (3 of them inferred with DFT's help), but not the only one that was blocked, Au at bilayer silica. For K on graphene it gave a binding 46% (0.46 eV) stronger, and a height just over 7% lower, than those on graphite, against marks of 25% and 7%. It met our marks on 6 bond lengths in graphene's holes (1.2% off on average; 4 are EXAFS fits of N-doped carbon powders) and on adatoms' sites and magnetism (5 of 6 right, but not Co's site).", "known_errors": "The search can miss a lower path or minimum. A second one, with other random starts and twice the effort, moved 5 of 58 random cases' barriers by over 0.1 eV: one down by 0.4 eV (53%), and four up by 8 to 14%. Another learned potential led DFT to a barrier over 0.1 eV lower in 2 of 27 (by 4 to 5%), and to such a deeper minimum in 1 of 28 (by 7% of its binding). Cells about twice as large moved 10 barriers by 0.05 eV on average (1.5% of their mean, but 45% of the smallest), and their binding energies by up to 7%, though the cases that depend most on the k-mesh weren't among them. In 4 cases VASP, on the same structures, differed by up to 0.02 eV in the barrier (at most 8%) and up to 0.13 eV in the binding energy (29% of that one).", "definitions": "A minimum counts if the guest has pulled none of the sheet's atoms from its place, or else only where no other was found. A landing is the lowest such one that an atom dropped from that side relaxed into, which can lie within the sheet, or at which the proposed paths stopped at over 2.8 Å from the middle on that side, if the way from there has the same top. A barrier is the path's top over that landing, so it leaves out the energy to get away again afterwards. The binding energy is the free atom's and the empty sheet's, less that of the deepest minimum that counts, which needn't lie on the path. A height is over the sheet's middle plane, as that lies about the atom. The solid metal is fcc Sr. An atom is out of its place if it has lost over half of its bonds or, except at a landing, if the guest has taken its site. Such exchanges weren't searched for, and can lie much deeper.", "empty_sheet": {"cell": "Ga32S32", "unstrained_lattice_constant_A": 3.577, "faces_are_alike": true, "widest_straight_channel_radius_to_the_nuclei_A": 2.06, "cell_moment_muB": {"r²SCAN+rVV10": 0.0, "HSE06+rVV10": 0.0, "rev-vdW-DF2": 0.0, "RPBE": 0.0}, "highest_filled_and_lowest_empty_level_from_the_upper_vacuum_eV": {"r²SCAN+rVV10": [-6.58, -3.68], "HSE06+rVV10": [-6.94, -3.62]}}, "free_atom_moment_muB": {"r²SCAN+rVV10": 0.0, "HSE06+rVV10": 0.0, "rev-vdW-DF2": 0.0, "RPBE": 0.0}, "outcome": "A trap lies on the path, out of which the atom has to climb about 3.3 eV in r²SCAN+rVV10, more than the barrier from above.", "energies": {"barrier_from_above_eV": {"r²SCAN+rVV10": 3.16, "HSE06+rVV10": 3.01, "rev-vdW-DF2": 3.19, "RPBE": 3.54}, "binding_energy_eV": {"r²SCAN+rVV10": 1.84, "HSE06+rVV10": 1.61, "rev-vdW-DF2": 1.51, "RPBE": 1.03}, "top_over_the_free_atom_eV": {"r²SCAN+rVV10": 1.48, "HSE06+rVV10": 1.57, "rev-vdW-DF2": 1.81, "RPBE": 2.69}, "top_over_the_deepest_minimum_eV": {"r²SCAN+rVV10": 3.33, "HSE06+rVV10": 3.18, "rev-vdW-DF2": 3.32, "RPBE": 3.72}, "deepest_minimum_over_the_solid_metal_eV": {"r²SCAN+rVV10": 0.14}, "top_over_the_solid_metal_eV": {"r²SCAN+rVV10": 3.46}}, "agreement": {"barrier_from_above": "The 4 functionals span 0.53 eV (17% of r²SCAN+rVV10's value), and agree on the sign.", "binding_energy": "The 4 functionals span 0.81 eV (44% of r²SCAN+rVV10's value), and agree on the sign.", "top_over_the_free_atom": "The 4 functionals span 1.21 eV (82% of r²SCAN+rVV10's value), and agree on the sign."}, "landing_from_above": {"height_A": 4.16, "nearest_neighbours_A": {"S": [2.71, 2.79, 2.79]}, "guest_hirshfeld_moment_muB": 0.0, "guest_bader_charge_e": 1.57, "sheet_bonds_opened": ["Ga–S from 2.33 to 3.87 Å"], "largest_move_of_a_sheet_atom_A": 1.28, "cell_moment_muB": {"r²SCAN+rVV10": 0.0, "HSE06+rVV10": 0.0, "rev-vdW-DF2": 0.0, "RPBE": 0.0}, "highest_filled_and_lowest_empty_level_from_the_upper_vacuum_eV": {"r²SCAN+rVV10": [-3.6, -2.24], "HSE06+rVV10": [-3.78, -2.24]}}, "deepest_minimum": {"height_A": 4.07, "nearest_neighbours_A": {"S": [2.71, 2.73, 2.82]}, "guest_hirshfeld_moment_muB": 0.0, "guest_bader_charge_e": 1.56, "sheet_bonds_opened": ["Ga–S from 2.33 to 3.39 Å", "Ga–S from 2.33 to 3.67 Å"], "sheet_bonds_made": ["Ga–Ga from 3.58 to 2.45 Å"], "largest_move_of_a_sheet_atom_A": 1.09, "cell_moment_muB": {"r²SCAN+rVV10": 0.0, "HSE06+rVV10": 0.0, "rev-vdW-DF2": 0.0, "RPBE": 0.0}, "highest_filled_and_lowest_empty_level_from_the_upper_vacuum_eV": {"r²SCAN+rVV10": [-4.04, -2.34], "HSE06+rVV10": [-4.3, -2.28]}}, "top_of_the_path": {"height_A": 0.0, "nearest_neighbours_A": {"Ga": [2.8, 2.8, 2.89, 2.89, 2.9, 2.9], "S": [2.83, 2.83, 3.11, 3.12, 3.13, 3.13]}, "guest_hirshfeld_moment_muB": 0.0, "guest_bader_charge_e": 1.3, "sheet_bonds_opened": ["Ga–S from 2.33 to 3.36 Å", "Ga–S from 2.33 to 3.36 Å"], "largest_move_of_a_sheet_atom_A": 0.95, "cell_moment_muB": {"r²SCAN+rVV10": 0.0, "HSE06+rVV10": 0.0, "rev-vdW-DF2": 0.0, "RPBE": 0.0}, "highest_filled_and_lowest_empty_level_from_the_upper_vacuum_eV": {"r²SCAN+rVV10": [-4.8, -3.83], "HSE06+rVV10": [-4.98, -3.75]}, "energy_of_bending_the_sheet_alone_eV": 4.68}, "path": {"about": "From above to below, in r²SCAN+rVV10, without the finer mesh. Energies count from the landing from above, and the images' include the smearing's entropy.", "steps": [{"minimum_eV": 0.0, "height_A": 4.16, "nearest_neighbours_A": {"S": [2.71, 2.79, 2.79]}}, {"hop": "climbed", "top_eV": 2.33, "images_height_A": [4.16, 2.11, 0.99, 1.27, 1.52, 3.81, 4.16, 4.26, 4.23], "images_eV": [0.0, 1.82, 1.63, 2.33, 1.9, 0.16, 0.02, 0.25, 0.19], "images_cell_moment_muB": [0, 0, 0, 0, 0, 0, 0, 0, 0], "its_dips_relaxed": [{"minimum_eV": -0.22, "height_A": 4.07, "nearest_neighbours_A": {"S": [2.71, 2.73, 2.82]}}, {"minimum_eV": 1.34, "height_A": 1.08, "nearest_neighbours_A": {"S": [2.78, 2.79, 2.84], "Ga": [3.13, 3.35]}}]}, {"minimum_eV": 0.19, "height_A": 4.23, "nearest_neighbours_A": {"S": [2.81, 2.81, 2.88], "Ga": [3.24]}}, {"hop": "a copy of another by symmetry", "top_eV": 1.9, "images_height_A": [4.23, 4.22, 4.42, 4.16, 4.06, 4.07, 3.05, 1.7, 1.07], "images_eV": [0.19, -0.1, 0.93, 0.16, -0.11, -0.21, 1.28, 1.9, 1.86], "images_cell_moment_muB": [0, 0, 0, 0, 0, 0, 0, 0, 0], "its_dips_relaxed": [{"minimum_eV": -0.22, "height_A": 4.07, "nearest_neighbours_A": {"S": [2.71, 2.74, 2.82]}}, {"minimum_eV": -0.14, "height_A": 4.2, "nearest_neighbours_A": {"S": [2.74, 2.82, 2.84], "Ga": [3.3]}}]}, {"minimum_eV": 1.86, "height_A": 1.07, "nearest_neighbours_A": {"S": [2.71, 2.75, 2.89], "Ga": [2.95, 2.97, 3.05, 3.18]}}, {"hop": "a copy of another by symmetry", "top_eV": 2.3, "images_height_A": [1.07, 1.05, 2.28, 3.77, 1.96, 1.09, 1.08], "images_eV": [1.86, 2.3, 1.8, 0.36, 1.88, 2.07, 1.34], "images_cell_moment_muB": [0, 0, 0, 0, 0, 0, 0], "its_dips_relaxed": [{"minimum_eV": 0.0, "height_A": 4.16, "nearest_neighbours_A": {"S": [2.71, 2.79, 2.79]}}]}, {"minimum_eV": 1.34, "height_A": 1.08, "nearest_neighbours_A": {"S": [2.78, 2.79, 2.84], "Ga": [3.13, 3.35]}}, {"hop": "a copy of another by symmetry", "top_eV": 3.09, "images_height_A": [1.08, 1.15, 3.38, 2.19, 0.59, 0.0, -0.66, -3.09, -4.16], "images_eV": [1.34, 2.06, 0.91, 1.78, 2.39, 3.09, 2.37, 1.25, 0.0], "images_cell_moment_muB": [0, 0, 0, 0, 0, 0, 0, 0, 0], "its_dips_relaxed": [{"minimum_eV": 0.0, "height_A": 4.16, "nearest_neighbours_A": {"S": [2.71, 2.79, 2.79]}}]}, {"minimum_eV": 0.0, "height_A": -4.16, "nearest_neighbours_A": {"S": [2.71, 2.79, 2.79]}}]}, "structures": {"about": "Cartesian positions in Å, from r²SCAN+rVV10, of the guest and of 24 of the sheet's atoms about its way.", "cell": [[14.308, 0.0, 0.0], [-7.154, 12.391, 0.0], [0.0, 0.0, 19.0]], "empty": ["Ga 0.00 2.07 1.22", "Ga 0.00 2.07 -1.22", "S 1.79 1.03 2.29", "S 1.79 1.03 -2.29", "S 0.00 4.13 2.29", "S 0.00 4.13 -2.29", "Ga 1.79 -1.03 1.22", "Ga 1.79 -1.03 -1.22", "S 3.58 -2.07 2.29", "S 3.58 -2.07 -2.29", "Ga 3.58 2.07 1.22", "Ga 3.58 2.07 -1.22", "S -3.58 -2.07 2.29", "S -3.58 -2.07 -2.29", "Ga -3.58 2.07 1.22", "Ga -3.58 2.07 -1.22", "S -1.79 1.03 2.29", "S -1.79 1.03 -2.29", "Ga 0.00 -4.13 1.22", "Ga 0.00 -4.13 -1.22", "Ga -1.79 -1.03 1.22", "Ga -1.79 -1.03 -1.22", "S 0.00 -2.07 2.29", "S 0.00 -2.06 -2.29"], "landing_from_above": ["Sr -1.79 -0.90 4.01", "Ga -0.01 2.10 1.21", "Ga -0.02 2.11 -1.23", "S 1.77 1.04 2.30", "S 1.78 1.05 -2.27", "S 0.02 4.17 2.28", "S 0.01 4.18 -2.28", "Ga 1.81 -1.01 1.20", "Ga 1.76 -1.03 -1.24", "S 3.58 -2.05 2.30", "S 3.58 -2.05 -2.27", "Ga 3.58 2.07 1.24", "Ga 3.57 2.08 -1.20", "S -3.67 -2.11 2.34", "S -3.59 -2.06 -2.33", "Ga -3.56 2.10 1.21", "Ga -3.55 2.11 -1.23", "S -1.79 1.27 2.39", "S -1.79 1.19 -2.43", "Ga -0.03 -4.22 1.20", "Ga 0.01 -4.10 -1.22", "Ga -1.79 -2.19 0.67", "Ga -1.79 -0.85 -1.30", "S 0.09 -2.11 2.34", "S 0.02 -2.06 -2.33"], "deepest_minimum": ["Sr -1.21 -0.87 4.15", "Ga -0.01 2.02 1.19", "Ga -0.03 2.04 -1.24", "S 1.76 0.99 2.33", "S 1.76 1.01 -2.29", "S -0.01 4.07 2.30", "S 0.00 4.12 -2.27", "Ga 1.92 -1.08 1.24", "Ga 1.79 -1.04 -1.19", "S 3.78 -2.06 2.26", "S 3.55 -2.07 -2.31", "Ga 3.56 2.04 1.22", "Ga 3.55 2.05 -1.23", "S -3.17 -2.39 3.00", "S -3.66 -2.06 -2.30", "Ga -3.71 2.17 1.16", "Ga -3.64 2.07 -1.29", "S -1.92 1.02 2.18", "S -1.83 0.97 -2.22", "Ga 0.08 -4.20 1.29", "Ga 0.02 -4.14 -1.14", "Ga -2.88 -1.01 1.13", "Ga -1.87 -1.11 -1.08", "S 0.35 -2.22 2.40", "S -0.03 -2.07 -2.18"], "top_of_the_path": ["Sr -0.33 0.09 0.00", "Ga -0.04 2.55 1.30", "Ga -0.04 2.55 -1.30", "S 1.75 1.08 2.12", "S 1.75 1.08 -2.12", "S 0.00 4.42 2.48", "S 0.00 4.42 -2.48", "Ga 1.99 -1.11 1.26", "Ga 1.99 -1.11 -1.26", "S 3.65 -2.07 2.41", "S 3.65 -2.07 -2.41", "Ga 3.62 2.10 1.21", "Ga 3.62 2.10 -1.21", "S -3.76 -2.22 2.49", "S -3.76 -2.22 -2.49", "Ga -3.53 2.13 1.21", "Ga -3.53 2.13 -1.21", "S -1.69 1.23 2.21", "S -1.69 1.23 -2.21", "Ga -0.03 -4.22 1.20", "Ga -0.03 -4.22 -1.20", "Ga -2.04 -1.95 1.14", "Ga -2.04 -1.94 -1.14", "S 0.02 -2.10 2.19", "S 0.02 -2.10 -2.19"]}, "run_times": ["relaxation with r²SCAN+rVV10 in our DFT code (4 atoms): 8 s on 8 vCPUs (AMD EPYC).", "starting structures, relaxed by the learned potential PET-MAD-S 1.6 (64 atoms): 28 s on 4 vCPUs (AMD EPYC).", "r²SCAN+rVV10 relaxations in our DFT code, with searches for lower electronic states, 16 runs (64 to 65 atoms): 24 to 529 s each on 16 vCPUs (AMD EPYC, Intel Xeon).", "a search for resting places and paths, by the learned potential PET-MAD-S 1.6 (65 atoms): 968 s on 8 vCPUs (AMD EPYC).", "r²SCAN+rVV10 climbing elastic band in our DFT code, with a search for lower electronic states at its top, 4 runs (65 atoms): 211 to 557 s each on 16 vCPUs (AMD EPYC).", "single points in our DFT code, with searches for lower electronic states, by r²SCAN+rVV10, rev-vdW-DF2, RPBE, 6 runs (1 to 65 atoms): 43 to 233 s each on 16 vCPUs (AMD EPYC, AMD EPYC 9755, Intel Xeon).", "HSE06+rVV10 single point in our DFT code, started from r²SCAN+rVV10's, with searches for lower electronic states, 4 runs (1 to 65 atoms): 19 to 23 s each on one H100.", "single points in our DFT code, with searches for lower electronic states, by r²SCAN+rVV10 (64 atoms): 23 s on 16 vCPUs (AMD EPYC).", "HSE06+rVV10 single point in our DFT code, started from r²SCAN+rVV10's, with searches for lower electronic states (64 atoms): 24 s on one H200.", "r²SCAN+rVV10 relaxation of the solid metal in our DFT code (1 atoms): 51 s on 8 vCPUs (AMD EPYC)."]}